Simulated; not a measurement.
{"formula": "CuBO2", "space_group": "I-42d", "property": "point defect", "of": {"defect": "N on O's site"}, "method": {"name": "HSE06 supercell at one k-point, with the atoms held where r²SCAN left them after a search in PBEsol, and corrected for its size", "program": "VASP 6.6.1, with our DFT code for the band gap and the permittivities, and pydefect 0.10.1 for the correction"}, "notes": ["Charges from +1 to −1 were calculated, in a supercell of 104 atoms whose images lie 9.7 Å apart. There, at one mean-value k-point, away from Γ, VASP relaxed eight defect structures with PBEsol, and then, with r²SCAN, the best at each charge that the defect held. A relaxation stops, often at its first step in the second functional, once it is predicted to gain under 4 meV more in the first or 8 meV in the second, and that gain is counted. One that runs out of steps may have up to 50 meV left. The size correction (after Kumagai and Oba) uses a static permittivity of 9.9 to 11.2 by axis.", "Only the nearest neighbours are listed, so longer bonds may be left out.", "The remaining notes are on the crystal's structure and ground state.", "r²SCAN binds monovalent Cu in oxides too weakly against divalent Cu and the metal, by about 0.1 eV for each Cu atom in our test against measurement. So it makes Cu₂O unstable against CuO and Cu, though the real one is stable.", "r²SCAN puts Cu's and Ag's filled d levels too high, so such a compound's gap is typically 0.8 to 1.5 eV too narrow, and can close."], "caution": "Some of these results are doubtful; see the notes after them.", "values": {"host_band_gap_eV": 2.9, "stable_charges": [0, -1], "transition_levels": [{"charges": "0/-1", "above_valence_band_eV": 1.29, "below_conduction_band_eV": 1.61}]}, "structure": {"cell": {"a": 4.326, "c": 6.856}, "sites": [["Cu", "4a", 0, 0, 0], ["B", "4b", 0, 0, 0.5], ["O", "8d", 0.3694, 0.25, 0.125]], "relaxed_in": "r²SCAN", "starting_structure": "a guess, made by putting other elements into a known structure and scaling its cell"}, "ground_state": {"method": "r²SCAN", "program": "our DFT code", "energy_above_hull_meV_per_atom": 232, "magnetic_order": "none"}, "notes_on_the_results": {"notes": ["VASP then ran HSE06 on three of the defect's structures and on the perfect cell, with the atoms held. Those are the states that were stable in r²SCAN or might become so, and the hybrid hasn't tested any other charge. The valence-band top is the perfect cell's highest level, moved by r²SCAN's step from its k-point to the true top, and the gap of 2.9 eV is HSE06's by our DFT code.", "As the Fermi level rises through the gap, the defect's charge goes from 0 to −1. (0/−1) lies 1.29 eV above the valence-band top and 1.61 eV below the conduction-band bottom. No positive state was found to be stable in the gap.", "Counting from the valence-band top, the study from r²SCAN's energies, in the same gap, has (0/−1) at 1.87 eV.", "At a charge of −1, it has 2 B at 1.48 Å and 2 Cu at 1.96 Å, where O had 2 B at 1.49 Å and 2 Cu at 2.11 Å. At a charge of 0, with one unpaired electron and 82% of the atoms' spin on two Cu and one N, it has 2 B at 1.50 Å and 2 Cu at 1.92 Å, where O had 2 B at 1.49 Å and 2 Cu at 2.11 Å.", "HSE06 often makes so wide a gap too narrow, by a few tenths of an eV or, in the widest, by over 2 eV, so levels may lie further from one edge or both than is given, and one just inside the true gap may be missed."], "on_the_method": {"known_error": "Only two deep acceptors' levels were checked, which were 0.06 and 0.13 eV deeper than measured."}}, "run_times": {"this_property": ["Our DFT code, r²SCAN single point (8 atoms, 128 k-points): 5 s on 4 vCPUs (AMD EPYC).", "Our DFT code, HSE06 single point with band energies (8 atoms, 245 k-points, bands at 1 k-point): 13 min on 16 vCPUs (AMD EPYC).", "Our DFT code, r²SCAN single point with band energies (8 atoms, 7×7×7 k-mesh, bands at 4 k-points): 8 s on 4 vCPUs (AMD EPYC).", "Our DFT code, r²SCAN DFPT Γ-point phonons, permittivity and Born charges with their ground state (8 atoms, 7×7×7 k-mesh, further k-points of its own for the field's response): 22 s on 16 vCPUs (AMD EPYC).", "pydefect, finite-size charge corrections, 14 runs: 1 to 4 s each on 4 vCPUs, summing to 36 s.", "Its runs, timed or not, include those on the perfect crystal, and the semilocal search for the defect's structures."]}}